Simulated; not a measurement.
{"formula": "Zr2NiGeSi", "space_group": "C2/m", "property": "optical response and colour of a metal", "method": {"name": "r²SCAN", "program": "dft", "known_error": "In our tests on 21 metals, its reflectance near 633 nm missed the measured one by 4 percentage points in the median, but by 19 to 28 in copper, TiN and AuAl₂, and in an earlier test by 38 in VN."}, "notes": ["The spectrum is that of independent particles, without local fields or spin–orbit coupling. The free electrons' damping isn't calculated, but taken as 0.1 eV. The transitions between bands are smeared by 0.1 eV, and their lifetimes, which would smooth peaks and dips, are left out.", "A reflectance is a flat surface's at normal incidence, and the colour is that of its mirror reflection in daylight. They and ε are means over polarisations. The film is free-standing and has that mean ε, and the sunlight is AM1.5G. The sphere is far smaller than the wavelength, and a value for a range is a mean over photon energy.", "The lowest plasmon is taken as the first energy at which ε₁ rises through zero with an ε₂ under 2, or under 5 if that zero is sharp. The strongest peak of energy loss can lie far higher. Over 8 eV ε₁ often grazes zero, so the plasmon can be many eV wide, and another zero could have counted. Its energy hasn't been tested against measurement."], "structure": {"cell": {"a": 9.855, "b": 3.923, "c": 9.591, "beta": 117.42}, "sites": [["Zr", "4i", 0.0037, 0, 0.1784], ["Zr", "4i", 0.1881, 0, 0.6021], ["Ni", "4i", 0.2884, 0, 0.1593], ["Ge", "4i", 0.3487, 0, 0.9367], ["Si", "4i", 0.4791, 0, 0.6164]], "relaxed_in": "r²SCAN", "starting_structure": "a calculated one, made by putting other elements into a structure from the Materials Project or the Crystallography Open Database and relaxing it with the learned potential PET-OMat"}, "values": {"unscreened_plasma_energy_of_free_electrons_eV": 2.79, "least_unscreened_plasma_energy_over_polarisations_eV": 2.67, "polarisation_of_plasmon_and_onset": "none, as they are those of the mean ε", "lowest_plasmon_eV": 17.95, "interband_onset_eV": null, "reflectance_percent": {"450 nm": 46, "550 nm": 47, "633 nm": 51, "650 nm": 51}, "permittivity_at_633_nm": {"ε1": 3.9, "ε2": 20}, "interband_ε2": {"0.5 eV": 50, "0.75 eV": 34, "1 eV": 27, "1.25 eV": 23, "1.5 eV": 23, "2 eV": 19, "3 eV": 16, "5 eV": 11}, "colour_CIELAB": {"L*": 75, "a*": 2, "b*": 2, "C*": 3}, "sunlight_absorbed_by_an_opaque_piece_percent": 48, "daylight_through_a_10_nm_film_percent": 26, "width_of_hyperbolic_range_eV": 0.0, "absorption_of_a_small_sphere_in_water_um2_per_um3": {"400 to 700 nm": 13, "700 to 1350 nm": 5.0}, "mean_interband_ε2_from_800_to_2500_nm": 29}, "ground_state": {"method": "r²SCAN", "program": "dft", "energy_above_hull_meV_per_atom": 27, "magnetic_order": "none"}, "notes_on_the_results": {"notes": ["The free electrons' plasma energy is 2.79 eV (2.9 at 29° from c, 2.7 along b and 2.7 at 57° from a). The mean ε₁ first rises through zero at 0.73 eV, but with an ε₂ of 37 that is too damped to count as a plasmon. The lowest zero that is sharp, or has little loss, is the plasmon at 17.95 eV.", "The mean ε₂ of the transitions between bands is already over 1 at 0.3 eV, the lowest energy that is looked at, so no onset is given. A clear window, in which it stays under 1 just above the plasmon, is looked for only where the plasmon lies under 5 eV.", "At 633 nm, depending on the polarisation, the reflectance runs from 50 to 52%, a contrast of 2 points.", "The absorption of a small sphere of it in water has no strong, clear peak between 0.5 and 5 eV, but rises to 43 μm² per μm³ by 5 eV. The sphere's plasmon needs ε₁ near −3.5 and a small ε₂.", "From 0.49 eV to 1.17 eV, ε₁ is negative for one polarisation and positive for another, and that is the widest of several such stretches. But to count as hyperbolic it has to be larger in size than ε₂ in both, and no such range is 0.05 eV wide. Within that stretch it comes nearest at 0.77 eV, where ε is −14 + 42i along c and 11 + 33i perpendicular to the bc plane.", "The remaining notes are on the crystal's structure and ground state.", "Another structure of this formula, one built by analogy with a form of Lu₂NiGeSi, in space group C2/m too but with its atoms arranged differently, lies 27 meV per atom below the crystal."]}, "run_times": {"this_property": ["r²SCAN single point with independent-particle optics (10 atoms, 450 k-points, 141 bands, k·p interpolation between the k-points): 71 s on 16 vCPUs (Intel Xeon)."]}}